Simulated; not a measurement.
{"formula": "BaSiO3", "space_group": "R-3m", "property": "Seebeck coefficient against doping and temperature", "of": {"carriers": "holes"}, "method": {"name": "Boltzmann equation at a constant relaxation time, on r²SCAN's bands with spin–orbit coupling", "program": "The DFT code and BoltzTraP2 26.3.1"}, "notes": ["BoltzTraP2 interpolated the bands from 81 k-points that symmetry leaves distinct, and misses further points near the edges by about 1 meV.", "Each mass is that of one parabolic band with as many holes and the same conductivity or Seebeck coefficient.", "The values without an axis are for grains of all orientations side by side.", "While one sign of carrier conducts, the coefficient depends on how the relaxation time changes with energy, and not on its length. The second set of values has scattering in proportion to the density of states, which in doped crystals missed measurements by more, nearly always falling short, and sometimes had the wrong sign.", "The highest power factor is sought among the dopings of 10¹⁷ to 10²¹ per cm³ that give the coefficient the carriers' own sign, and leave the Fermi level within 0.5 eV of the gap.", "Doping only moves the Fermi level in the static crystal's bands, which is crude at 10²¹ per cm³. Phonon drag and polarons are left out, and whether the crystal can be so doped or so heated isn't calculated.", "The remaining notes are on the crystal's structure and ground state.", "A real form can lie above another if it is made at high pressure or temperature. DFT can also misrank two forms, as r²SCAN puts rutile above anatase, and hcp Co above bcc.", "The gap in r²SCAN is typically 20 to 30% too narrow, by our tests."], "caution": "Some of these results are doubtful; see the notes after them.", "structure": {"cell": {"a": 5.552, "c": 19.967}, "sites": [["Ba", "3a", 0, 0, 0], ["Ba", "6c", 0, 0, 0.2135], ["Si", "3b", 0, 0, 0.5], ["Si", "6c", 0, 0, 0.3806], ["O", "9e", 0.5, 0, 0], ["O", "18h", 0.1413, 0.8587, 0.5583]], "relaxed_in": "r²SCAN", "starting_structure": "a calculated one from the Materials Project"}, "values": {"net_doping_per_cm3": [1e+18, 1e+19, 1e+20, 1e+21], "seebeck_coefficient_microvolt_per_K": {"300 K": [584, 387, 199, 65], "600 K": [682, 484, 289, 119], "900 K": [741, 543, 346, 164]}, "seebeck_coefficient_with_scattering_by_density_of_states_microvolt_per_K": {"300 K": [522, 326, 143, 15], "600 K": [613, 416, 221, 51], "900 K": [669, 471, 275, 91]}, "seebeck_coefficient_by_axis_microvolt_per_K": {"a": {"300 K": [584, 386, 199, 69], "600 K": [687, 489, 295, 129], "900 K": [748, 550, 354, 172]}, "c": {"300 K": [585, 388, 199, 53], "600 K": [669, 471, 275, 92], "900 K": [720, 522, 325, 139]}}, "conductivity_over_relaxation_time_1e18_per_ohm_m_s": {"300 K": [0.012, 0.12, 1.2, 8.9], "600 K": [0.0097, 0.097, 0.94, 7.5], "900 K": [0.0074, 0.074, 0.72, 6.1]}, "conductivity_over_relaxation_time_by_axis_1e18_per_ohm_m_s": {"a": {"300 K": [0.013, 0.13, 1.2, 9.5], "600 K": [0.01, 0.1, 1.0, 8.3], "900 K": [0.0082, 0.082, 0.8, 6.9]}, "c": {"300 K": [0.011, 0.11, 1.1, 7.8], "600 K": [0.0084, 0.084, 0.81, 5.9], "900 K": [0.0059, 0.059, 0.57, 4.4]}}, "fermi_level_below_the_valence_band_top_eV": {"300 K": [-0.11, -0.05, 0.02, 0.14], "600 K": [-0.29, -0.17, -0.04, 0.12], "900 K": [-0.49, -0.31, -0.13, 0.07]}, "conductivity_mass_in_electron_masses": {"300 K": [2.3, 2.3, 2.4, 3.2], "600 K": [2.9, 2.9, 3.0, 3.8], "900 K": [3.8, 3.8, 3.9, 4.7]}, "seebeck_mass_in_electron_masses": {"300 K": [2.0, 2.0, 2.1, 2.2], "600 K": [2.1, 2.1, 2.2, 2.2], "900 K": [2.3, 2.3, 2.3, 2.3]}, "highest_power_factor_over_relaxation_time_1e10_W_per_m_K2_s": {"300 K": 5.1, "600 K": 11, "900 K": 16}, "doping_at_that_power_factor_per_cm3": {"300 K": 2e+20, "600 K": 5e+20, "900 K": 9e+20}, "seebeck_coefficient_at_that_power_factor_microvolt_per_K": {"300 K": 140, "600 K": 162, "900 K": 172}, "gap_of_these_bands_eV": 4.32}, "ground_state": {"method": "r²SCAN", "program": "dft", "energy_above_hull_meV_per_atom": 256, "magnetic_order": "none"}, "notes_on_the_results": {"notes": ["The bands have a gap of 4.32 eV, against a gap of 4.32 eV without spin–orbit coupling.", "Within 0.3 eV of their top, the valence bands have maxima at the zone-boundary point k = (0, 0, 1.5) (one valley). Here k is in the reciprocal axes of the conventional cell. Valleys with a barrier of under 15 meV between them count as one.", "The remaining notes are on the crystal's structure and ground state.", "The crystal lies 256 meV per atom above another structure of this formula, one from the Materials Project in space group C2/c."], "on_the_method": {"known_error": "In our only tests with gaps over 1 eV in r²SCAN, on three oxides and TiCoSb, whose gaps reach 2.2 eV, it fell short of all 14 measured coefficients, typically by a third."}}, "run_times": {"this_property": ["r²SCAN+SOC single point with band energies, 3 runs (15 atoms, 4×4×4 k-mesh): from 11 s (bands at 22 k-points) to 17 s (bands at 32 k-points) on 16 vCPUs (AMD EPYC), summing to 43 s.", "BoltzTraP2, band interpolation and Boltzmann transport (15 atoms, 10 bands, 81 irreducible k-points): 5 s on 4 vCPUs (AMD EPYC).", "BoltzTraP2, band interpolation and search for valleys (15 atoms, 10 bands, 81 irreducible k-points): 2 s on 4 vCPUs (Intel Xeon).", "Together these used 12 vCPU-minutes."]}}